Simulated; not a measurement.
{"formula": "BaNiO2", "space_group": "Cmcm", "property": "Seebeck coefficient against doping and temperature", "of": {"carriers": "electrons"}, "method": {"name": "Boltzmann equation at a constant relaxation time, on HSE06's bands with spin–orbit coupling, as our own script fitted them to its levels and r²SCAN's", "program": "The DFT code and BoltzTraP2 26.3.1", "known_error": "In our only tests with gaps over 1 eV in r²SCAN, on three oxides and TiCoSb, whose gaps reach 2.2 eV, it fell short of all 14 measured coefficients, typically by a third."}, "notes": ["BoltzTraP2 interpolated the bands from 276 k-points that symmetry leaves distinct, and misses further points near the edges by about 1 meV.", "Each mass is that of one parabolic band with as many electrons and the same conductivity or Seebeck coefficient.", "The values without an axis are for grains of all orientations side by side.", "While one sign of carrier conducts, the coefficient depends on how the relaxation time changes with energy, and not on its length. The second set of values has scattering in proportion to the density of states, which in doped crystals missed measurements by more, nearly always falling short, and sometimes had the wrong sign.", "Doping only moves the Fermi level in the static crystal's bands, which is crude at 10²¹ per cm³. Phonon drag and polarons are left out, and whether the crystal can be so doped or so heated isn't calculated.", "The remaining notes are on the crystal's structure and ground state.", "In a compound of low-spin Fe, Co or Ni without moments, the gap in r²SCAN+U can be too wide as well as too narrow."], "caution": "Some of these results are doubtful; see the notes after them.", "values": {"seebeck_coefficient_microvolt_per_K": null}, "structure": {"cell": {"a": 5.73, "b": 9.231, "c": 4.749}, "sites": [["Ba", "4c", 0, 0.3456, 0.25], ["Ni", "4a", 0, 0, 0], ["O", "8g", 0.2196, 0.0804, 0.25]], "relaxed_in": "r²SCAN+U (U = 2.4 eV on Ni)", "starting_structure": "a calculated one from the Materials Project"}, "ground_state": {"method": "r²SCAN+U", "program": "dft", "energy_above_hull_meV_per_atom": 22, "magnetic_order": "none"}, "notes_on_the_results": {"notes": ["The fit to HSE06's levels misses by more than our check allows. So the figures are only a guide, and aren't counted as this crystal's values.", "The bands are r²SCAN's, corrected by a fit to HSE06's own levels at 97 k-points. Near the edges the fit misses a point that is left out of it by about 32 meV, on average.", "The bands have a gap of 2.66 eV, against a gap of 0.80 eV in r²SCAN with spin–orbit coupling.", "Within 0.3 eV of their bottom, the conduction bands have minima at a point near k = (0, 0, 0.18) (2 valleys). Here k is in the reciprocal axes of the conventional cell. Near the conduction band's bottom the fit misses one of HSE06's own levels by 147 meV, so a valley there may be only the fit's, and the electrons' masses and coefficients may be well off. Valleys with a barrier of under 15 meV between them count as one.", "The highest power factor is sought among the dopings of 10¹⁷ to 10²¹ per cm³ that give the coefficient the carriers' own sign, and leave the Fermi level within 0.5 eV of the gap. At 900 K it is still rising at one of those limits. At 900 K its coefficient is under 100 μV/K in size, so the carriers' own conduction of heat would leave a poor thermoelectric."]}, "run_times": {"this_property": ["r²SCAN single point, 2 runs (8 atoms): 7 s (72 k-points) and 17 s (300 k-points) on 4 vCPUs.", "r²SCAN single point with band energies, 2 runs (8 atoms, 216 k-points): 13 s (bands at 4 k-points) and 26 s (bands at 173 k-points) on 4 vCPUs (Intel Xeon).", "r²SCAN+SOC single point with band energies, 7 runs (8 atoms, 150 k-points): from 16 s (bands at 12 k-points) to 40 s (bands at 133 k-points) on 16 vCPUs (AMD EPYC), summing to 3.2 min.", "Gaussian-process model of a hybrid's correction to the bands, 5 runs: 1 to 2 s each on 4 vCPUs (Intel Xeon), summing to 7 s.", "HSE06+SOC single point with band energies, 4 runs (8 atoms, 36 k-points, light settings): from 5.8 min to 7.8 min (both of those: bands at 20 k-points) on 16 vCPUs (AMD EPYC), summing to 26 min.", "BoltzTraP2, band interpolation and Boltzmann transport (8 atoms, 7 bands, 276 irreducible k-points): 5 s on 4 vCPUs (Intel Xeon).", "BoltzTraP2, band interpolation and search for valleys (8 atoms, 7 bands, 276 irreducible k-points): 3 s on 4 vCPUs (Intel Xeon).", "Together these used 7.9 vCPU-hours."]}}